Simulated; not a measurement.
{"material": "amorphous SiO₂/largely crystalline HfO₂ with an oxide layer of 50% La and 50% Lu, at 3.6×10¹⁴ cations/cm²", "family": "thinner and thicker dipole layers between amorphous silica and largely crystalline hafnia", "design": {"dopant": "Lu", "codopant": "La", "share": 50, "cations": 4}, "added_cations_1e14_per_cm2": {"La": 1.81, "Lu": 1.81}, "method": "Learned potentials made this structure. NEP89 quenched the two films, and PET-MAD relaxed them, and then, with every mass set to 25 u, melted the middle of the stack at 5000 K, held it at 3200 K for 4.5 ps, cooled it to 1400 K in 9 ps and then to 100 K, and relaxed it. r²SCAN at 500 eV (PAW, Γ point, dipole correction) then relaxed it for up to 12 steps, towards 0.12 eV/Å. Atoms tagged 0 stayed where the potentials put them, and those tagged 2 moved as one body. The undoped stacks' and crystalline oxides' values were calculated beforehand in the DFT code, with the same PAW files. A threshold shift is the vacuum step of a blank, which is the same stack with a layer of HfO₂, less this stack's. The blank's layer has as many cations as this one. What HSE06 adds to the blank is taken from a blank with eight. No cell was tested for whether bonds still join the silica to the hafnia.", "check_against_measurements": "At this dose the method failed its check. With La, Al and Y, mean shifts from the blank were 0.165 V off, where predicting no shift gives 0.166, though the three came out in the measured order. From the stack with no layer, which wasn't the check's zero, they were 0.05 V off. The measured values were interpolated or scaled from other doses, and the other elements and quantities are unchecked at this one. Measured with La alone, in other stacks: −55 mV for each 10¹⁴/cm² (Suarez-Segovia et al., IEEE Electron Device Letters), and −0.35 V from a cap of unknown dose (Sato et al., VLSI Symposium 2008). No measured shift was compared for Lu.", "limits": "There is no silicon channel, gate metal or fixed charge, and the layer was put at the interface by hand. The potentials have no explicit long-range electrostatics. PET-MAD's energies favour large dipoles more than r²SCAN's do, so it probably exaggerates differences between layers. The slab's free faces can set its gap. The melt's height is fixed by an assumed volume for each oxide, which the added thickness mostly repeats.", "note": "This is one small glass. Its step scatters from glass to glass by 0.6 to 1.2 V, depending on the layer, so only the mean of many is a prediction. A state's shares are as the DFT code divides it among the atoms, and another division would give other shares.", "zero_of_the_shifts": "The blank only adds HfO₂ to HfO₂, which should shift nothing, yet its vacuum step lies 0.21 ± 0.05 V from that of the stack with no layer, for an unknown cause. So the zero of these shifts is unsure by about that much, and those from the blank were mostly more negative than the measured ones.", "threshold_shift_of_all_cells_V": {"mean": -0.319, "standard_error": 0.07, "cells": 128, "mean_from_the_stack_with_no_layer": -0.106}, "r2SCAN": {"vacuum_step_hafnia_less_silica_eV": -1.266, "slab_gap_eV": 4.355, "highest_filled_state_shares": {"O": 0.93, "Si": 0.01, "Hf": 0.05, "La": 0.0, "Lu": 0.0}, "lowest_empty_state_shares": {"O": 0.4, "Si": 0.0, "Hf": 0.59, "La": 0.0, "Lu": 0.0}, "threshold_shift_V": -0.115, "largest_force_left_eV_per_angstrom": 0.092, "dopants": {"La": {"effective_coordination_number": 4.98, "oxygen_bond_angstrom": 2.413, "share_of_its_oxygens_on_Si": 0.5, "share_of_its_oxygens_on_Hf": 0.7}, "Lu": {"effective_coordination_number": 4.99, "oxygen_bond_angstrom": 2.197, "share_of_its_oxygens_on_Si": 0.45, "share_of_its_oxygens_on_Hf": 0.73}}, "Si_O_Si_bridges": 40, "oxygens_on_one_Si": 16, "O_O_bonds": 0}, "structure_from_the_learned_potentials": {"cell_angstrom": [10.5, 10.5, 28.0], "elements": "O O Si O O O O O O O Si O O O Si Si O O Si Si O O Si Si O O Si O Si Si O Si Si Si Si Si O Si Si O Si O Si O O O O O Si O O O O O O Si O O O O O O O Si O O Si O O O O O Hf O O Hf O O O O O Hf Hf Hf O Hf O O O O Hf O O O Hf O O Hf Hf O O O O O O O Hf O O O Hf Hf Hf O O O O O O O O Hf O O O Hf Hf Hf O Hf O Hf O O Hf O O O O Hf Hf Hf O O La O O O O Lu O Lu O La", "tags": "0101110100101101000010010111110001110000000001010000111101111101111110002112122122111122222122111122112112122111211221212211211212222112112212211111111111", "positions_angstrom": [[8.918, 8.432, 8.4], [9.669, 8.635, 15.196], [9.775, 1.052, 7.166], [7.37, 1.513, 11.136], [9.632, 7.825, 10.971], [4.876, 0.944, 10.768], [4.837, 8.443, 7.998], [5.349, 2.573, 13.002], [6.283, 1.078, 8.614], [0.777, 1.049, 6.579], [6.299, 8.991, 12.11], [5.702, 6.305, 5.57], [0.63, 9.587, 9.749], [5.096, 6.609, 10.005], [7.134, 6.383, 6.442], [0.719, 8.436, 14.66], [3.78, 4.45, 5.315], [2.109, 9.531, 5.454], [1.842, 8.138, 6.295], [5.511, 2.351, 7.968], [7.074, 9.63, 13.382], [2.535, 3.349, 7.268], [4.111, 5.93, 5.965], [8.711, 4.399, 10.563], [6.579, 3.515, 7.745], [2.738, 0.445, 12.186], [0.598, 0.775, 9.884], [5.216, 5.072, 12.012], [0.006, 7.187, 12.205], [10.197, 8.231, 9.506], [4.159, 5.885, 7.589], [8.142, 3.76, 7.467], [2.794, 3.078, 8.837], [0.123, 4.232, 16.192], [5.263, 4.156, 13.353], [1.071, 5.603, 10.108], [8.94, 2.442, 6.867], [2.239, 0.499, 6.152], [9.228, 8.556, 6.809], [8.087, 7.658, 6.04], [5.133, 6.892, 8.432], [8.111, 5.044, 6.442], [3.501, 2.99, 6.004], [4.367, 2.756, 9.037], [4.866, 2.257, 6.494], [9.555, 6.279, 13.107], [2.849, 6.98, 5.646], [7.511, 5.465, 10.73], [3.508, 9.333, 8.327], [3.264, 0.193, 7.433], [6.653, 6.576, 7.984], [2.259, 8.384, 7.864], [6.677, 9.597, 10.617], [1.336, 6.359, 11.553], [6.83, 4.279, 13.933], [3.873, 10.304, 11.259], [0.204, 7.961, 6.352], [2.19, 4.481, 9.616], [10.33, 4.669, 10.653], [6.51, 7.402, 12.07], [4.68, 9.311, 12.296], [0.19, 1.326, 11.33], [8.663, 4.085, 8.978], [6.378, 0.672, 10.225], [3.39, 9.54, 9.917], [0.544, 6.805, 9.12], [6.106, 6.123, 11.187], [1.896, 1.785, 9.413], [10.07, 4.039, 14.685], [9.102, 10.183, 6.557], [2.8, 1.732, 5.221], [9.939, 0.973, 8.786], [10.384, 8.039, 22.352], [4.957, 8.053, 18.282], [1.352, 7.016, 15.131], [6.884, 2.791, 22.354], [3.434, 10.341, 17.257], [1.637, 4.084, 22.726], [3.384, 1.316, 20.965], [8.678, 3.497, 11.947], [10.382, 9.29, 20.768], [3.384, 2.79, 22.352], [5.65, 6.918, 16.623], [2.966, 0.447, 14.161], [6.826, 5.288, 16.828], [10.326, 6.344, 18.512], [8.634, 1.645, 22.779], [3.384, 6.566, 20.967], [6.885, 6.566, 20.966], [8.632, 9.334, 22.726], [8.634, 5.453, 21.254], [8.508, 10.5, 19.106], [10.385, 6.568, 20.963], [1.633, 1.643, 22.777], [7.733, 9.025, 15.209], [3.679, 2.604, 17.891], [5.3, 0.104, 19.053], [10.356, 9.561, 18.635], [3.384, 8.04, 22.354], [5.133, 1.644, 22.778], [1.629, 0.049, 19.133], [1.373, 8.04, 18.332], [10.383, 1.317, 20.966], [1.747, 9.646, 15.05], [1.748, 4.303, 16.387], [5.134, 6.894, 22.778], [3.324, 4.44, 18.541], [6.883, 9.289, 20.77], [10.383, 4.041, 20.772], [1.593, 5.343, 19.107], [6.862, 9.356, 18.618], [2.967, 5.871, 15.333], [6.885, 8.039, 22.353], [9.215, 7.932, 18.639], [9.908, 5.634, 16.681], [5.13, 4.084, 22.727], [8.63, 4.086, 22.728], [10.17, 0.238, 17.036], [6.884, 1.316, 20.967], [1.698, 1.856, 14.481], [8.636, 6.893, 22.779], [5.134, 0.203, 21.254], [8.68, 5.256, 19.129], [3.906, 5.664, 17.091], [3.384, 4.04, 20.769], [5.056, 1.178, 17.208], [6.965, 4.324, 18.538], [1.632, 0.204, 21.251], [5.18, 5.032, 19.161], [5.134, 5.454, 21.254], [5.133, 9.334, 22.727], [8.632, 0.205, 21.253], [6.883, 4.039, 20.771], [4.291, 7.315, 15.243], [3.169, 9.017, 18.647], [1.632, 9.334, 22.725], [8.238, 1.56, 14.566], [6.753, 2.53, 17.704], [3.384, 9.288, 20.769], [10.384, 2.79, 22.354], [7.339, 2.312, 12.978], [1.633, 5.454, 21.254], [1.632, 6.893, 22.779], [7.021, 7.24, 14.877], [1.618, 1.511, 16.944], [6.837, 0.034, 16.721], [7.215, 8.166, 17.076], [0.652, 8.418, 13.036], [4.407, 1.17, 15.335], [8.489, 1.573, 16.655], [3.955, 4.564, 14.203], [8.376, 5.6, 14.682], [10.109, 2.977, 17.095], [0.52, 3.007, 12.701]]}, "structure_after_r2SCAN": {"cell_angstrom": [10.5, 10.5, 28.0], "elements": "O O Si O O O O O O O Si O O O Si Si O O Si Si O O Si Si O O Si O Si Si O Si Si Si Si Si O Si Si O Si O Si O O O O O Si O O O O O O Si O O O O O O O Si O O Si O O O O O Hf O O Hf O O O O O Hf Hf Hf O Hf O O O O Hf O O O Hf O O Hf Hf O O O O O O O Hf O O O Hf Hf Hf O O O O O O O O Hf O O O Hf Hf Hf O Hf O Hf O O Hf O O O O Hf Hf Hf O O La O O O O Lu O Lu O La", "tags": "0101110100101101000010010111110001110000000001010000111101111101111110002112122122111122222122111122112112122111211221212211211212222112112212211111111111", "positions_angstrom": [[8.918, 8.432, 8.4], [9.979, 8.802, 15.03], [9.775, 1.052, 7.166], [7.507, 1.385, 11.067], [9.721, 7.871, 10.934], [4.94, 1.029, 10.739], [4.837, 8.443, 7.998], [5.558, 2.487, 12.914], [6.283, 1.078, 8.614], [0.777, 1.049, 6.579], [6.221, 9.032, 12.116], [5.702, 6.305, 5.57], [0.692, 9.562, 9.627], [5.12, 6.582, 9.997], [7.134, 6.383, 6.442], [1.014, 8.54, 14.488], [3.78, 4.45, 5.315], [2.109, 9.531, 5.454], [1.842, 8.138, 6.295], [5.511, 2.351, 7.968], [7.094, 9.718, 13.288], [2.535, 3.349, 7.268], [4.111, 5.93, 5.965], [8.782, 4.451, 10.55], [6.579, 3.515, 7.745], [2.771, 0.703, 12.096], [0.604, 0.723, 9.851], [5.408, 4.948, 11.911], [0.179, 7.271, 12.121], [10.234, 8.218, 9.446], [4.159, 5.885, 7.589], [8.142, 3.76, 7.467], [2.794, 3.078, 8.837], [0.422, 4.297, 15.95], [5.487, 4.066, 13.273], [1.122, 5.621, 10.049], [8.94, 2.442, 6.867], [2.239, 0.499, 6.152], [9.228, 8.556, 6.809], [8.087, 7.658, 6.04], [5.133, 6.892, 8.432], [8.111, 5.044, 6.442], [3.501, 2.99, 6.004], [4.367, 2.756, 9.037], [4.866, 2.257, 6.494], [9.756, 6.407, 13.074], [2.849, 6.98, 5.646], [7.653, 5.609, 10.745], [3.508, 9.333, 8.327], [3.264, 0.193, 7.433], [6.653, 6.576, 7.984], [2.259, 8.384, 7.864], [6.545, 9.548, 10.584], [1.467, 6.43, 11.43], [7.033, 4.199, 13.868], [3.867, 10.457, 11.199], [0.204, 7.961, 6.352], [2.237, 4.485, 9.593], [10.399, 4.704, 10.612], [6.341, 7.437, 12.1], [4.62, 9.526, 12.375], [0.151, 1.145, 11.32], [8.663, 4.085, 8.978], [6.413, 0.645, 10.196], [3.415, 9.596, 9.914], [0.549, 6.787, 9.037], [6.173, 6.137, 11.162], [1.883, 1.802, 9.445], [10.388, 4.05, 14.446], [9.102, 10.183, 6.557], [2.8, 1.732, 5.221], [9.939, 0.973, 8.786], [10.713, 8.131, 22.112], [5.286, 8.176, 18.034], [1.642, 7.116, 14.96], [7.213, 2.883, 22.114], [3.744, 10.474, 17.023], [1.966, 4.176, 22.486], [3.713, 1.408, 20.724], [8.756, 3.473, 11.86], [10.711, 9.382, 20.528], [3.713, 2.881, 22.112], [5.964, 7.016, 16.382], [3.381, 0.456, 14.023], [7.137, 5.379, 16.606], [10.65, 6.405, 18.252], [8.963, 1.737, 22.538], [3.713, 6.658, 20.726], [7.214, 6.658, 20.726], [8.961, 9.426, 22.486], [8.963, 5.545, 21.013], [8.839, 10.588, 18.85], [10.714, 6.66, 20.722], [1.962, 1.735, 22.536], [8.029, 9.128, 15.02], [4.032, 2.74, 17.662], [5.595, 0.196, 18.839], [10.704, 9.618, 18.403], [3.713, 8.132, 22.113], [5.462, 1.735, 22.538], [1.961, 0.135, 18.912], [1.73, 8.134, 18.082], [10.712, 1.409, 20.726], [2.1, 9.699, 14.856], [2.034, 4.406, 16.195], [5.464, 6.985, 22.538], [3.661, 4.563, 18.314], [7.212, 9.381, 20.53], [10.712, 4.132, 20.532], [1.921, 5.442, 18.877], [7.166, 9.438, 18.384], [3.262, 5.972, 15.131], [7.214, 8.13, 22.113], [9.563, 7.993, 18.408], [10.17, 5.686, 16.426], [5.459, 4.176, 22.487], [8.959, 4.178, 22.488], [10.549, 0.32, 16.837], [7.213, 1.408, 20.726], [2.111, 1.894, 14.407], [8.965, 6.985, 22.538], [5.463, 0.295, 21.013], [9.003, 5.344, 18.892], [4.207, 5.81, 16.881], [3.713, 4.132, 20.528], [5.398, 1.296, 17.014], [7.29, 4.415, 18.316], [1.962, 0.296, 21.011], [5.516, 5.152, 18.921], [5.463, 5.546, 21.014], [5.462, 9.426, 22.486], [8.961, 0.297, 21.013], [7.212, 4.13, 20.53], [4.613, 7.382, 14.977], [3.5, 9.142, 18.404], [1.961, 9.426, 22.484], [8.548, 1.445, 14.438], [7.096, 2.62, 17.506], [3.713, 9.38, 20.529], [10.713, 2.882, 22.114], [7.547, 2.198, 12.889], [1.962, 5.546, 21.014], [1.962, 6.985, 22.538], [7.348, 7.319, 14.683], [1.949, 1.648, 16.778], [7.141, 0.095, 16.552], [7.553, 8.24, 16.863], [0.903, 8.515, 12.865], [4.848, 1.211, 15.142], [8.835, 1.576, 16.538], [4.205, 4.532, 14.128], [8.583, 5.582, 14.565], [10.386, 3.069, 16.878], [0.824, 2.77, 12.598]]}, "run_times": ["melt and quench of 2 cells with the learned potential PET-MAD, 64 runs (154 atoms): 2,233 to 4,545 s each on 4 vCPUs (AMD EPYC, Intel Xeon).", "r²SCAN relaxation, 128 runs (154 atoms): 103 to 852 s each on 16 vCPUs (AMD EPYC, Intel Xeon).", "HSE06 single point, 4 runs (154 atoms): 422 to 694 s each on 16 vCPUs (AMD EPYC)."]}